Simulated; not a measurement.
{"material": "rock-salt MgO with 4 Be for Mg in 16 formula units, with its cations in a quasi-random order, as a (111) film at −2% biaxial strain", "wanted": "its permittivity, soft modes and gap, as a capacitor's dielectric", "series": ["rock-salt MgO with n times 1 Be for Mg, with its cations in a quasi-random order, as a (111) film at −2% biaxial strain: the share changes", "rock-salt MgO with 4 Be for Mg in 16 formula units, with its cations in a quasi-random order, as a (hkl) film at −2% biaxial strain: the film's plane changes", "rock-salt MgO with 4 Be for Mg in 16 formula units, with its cations in a quasi-random order, as a (111) film under biaxial strain: the strain changes"], "method": "Plane-wave PAW DFT in VASP 6.6.1 (a patched build, r10), at 0 K and without spin, in a neutral periodic cell, Mg₁₂Be₄O₁₆. It has a cutoff of 600 eV, mostly the GW potentials, a correction for Pulay stress, and 16 k-points, moved a quarter of a step off Γ. Its cations' order is the one in that cell whose pair correlations are nearest to a random alloy's. The learned potential PET-MAD searched for distortions from 33 shaken starts, and PBEsol relaxed its lowest 2 minima and went on from the lowest. As each Be can leave its site in many ways, the stress-free cell at first had three searches, of which a later one replaced the first only if PBEsol put it 3 meV per formula unit lower. As the cell repeats, its added Be atoms form endless rows of sites under 4 Å apart. Each functional relaxed the atoms and the lattice itself, and went on downhill wherever a vibration at Γ was unstable, alone or with a strain, whose stiffness was taken from the learned potential. So only distortions with this cell's period were tried. PBEsol then relaxed the cell again from the lowest minimum of at least eight more searches, each four times as long as the first and from another seed. None ended in another form of this phase that was clearly lower. Lower forms may remain. The film is a bulk cell with no surfaces, which can stretch and shear out of its plane. Its strain is counted from the stress-free cell's lattice in the same functional, with the shear that its dopants' order gives it, and is positive in tension. Force constants are by central differences: along all 93 directions in PBEsol, and along the soft and polar ones (9 in r²SCAN+rVV10 and 10 in the LDA) in the others, with PBEsol's between the rest. Optical permittivities and Born charges are by perturbation theory, which VASP doesn't have for meta-GGAs. So each permittivity that is labelled r²SCAN+rVV10 has that functional's structure and forces, but PBEsol's optical part and Born charges on that structure. For fields of 1 MV/cm, the atoms are relaxed at fixed strain under the field's forces on their zero-field Born charges, with the symmetry that the field leaves. Gaps are on a finer mesh through Γ. A hybrid's is for the r²SCAN+rVV10 structure, as PBEsol's gap there plus the hybrid's change from it on a coarse mesh. The dielectric-dependent hybrid is PBE0 with its share of exact exchange set to 1 over PBEsol's mean optical permittivity there.", "definitions": "Permittivities are relative and at fixed strain, for one domain with classical ions at 0 K, and have no part from moving walls, hopping defects or carriers. a, b and c are the conventional axes of the ideal rock-salt structure, as this cell deforms them. Where it shears them, values along a, b and c are along the three perpendicular directions that lie nearest to them. A mean is a third of the trace. A numerical range is for every force constant being 0.1 eV/Å² stiffer or softer, and a permittivity is given as over a value where a direction that carries a dipole is too flat to resolve. The permittivity between two fields is the change in electric displacement over the change in field, each applied to the relaxed cell. An axis's soft mode is the lowest transverse vibration that gives at least a tenth of the ions' permittivity along it, or else the one that gives most. Where several give about a tenth, a slight change in the forces can change which that is. Even with no strain, a film's plane can split equal vibrations, and so their share. A negative frequency is an imaginary one. A polar distortion is one that allows a polarisation which the ions on their ideal sites wouldn't, and may be only a dopant's off-centring. Shifts are from the nearest ideal sites, less the anions' mean shift. Their polarisation has no part from the electrons, and includes that of the atoms that move around a dopant or vacancy, which isn't ferroelectricity. Space groups hold within 0.012 Å, and coordinations are Hoppe's effective ones. A cell's framework is the bonds of the cations on Mg's sites, up to 1.3 times each one's mean length. The cell counts as its phase while it keeps most of the ideal framework's bonds, gains few others, and keeps roughly its shape, so it may be tilted, distorted, or rebuilt around a dopant.", "known_errors": ["Against measurements, where the first method is judged by marks that were set beforehand. In these checks alone, a cell with any polar distortion counts as having a 1/ε of 0, since none of the measured crystals is ferroelectric.", "1/ε of rock-salt oxides at room temperature, in r²SCAN+rVV10, PBEsol and the LDA: 4 values are off by a mean 20%, 32% and 29%, or with signs −18%, −32% and −27% (mark 20%). That passes.", "1/ε between undoped oxides or their axes, in r²SCAN+rVV10, PBEsol and the LDA: 20 changes are off by 23%, 24% and 26% of their mean size (mark 50%); the sign is right in 20, 20 and 20 of 20 (mark 80%). That passes. Scored again afterwards, with each polar cell's own permittivity: 20 changes are off by 24%, 26% and 26% of their mean size; the sign is right in 20, 19 and 20 of 20.", "1/ε with doping or alloying, in rutile, perovskites and MgO, where Al in rutile has only a sign, in r²SCAN+rVV10, PBEsol and the LDA: 7 changes are off by 132%, 122% and 136% of their mean size (mark 50%); the sign is right in 8, 5 and 7 of 10 (mark 80%). That misses. Scored again afterwards, with each polar cell's own permittivity: 7 changes are off by 62%, 72% and 63% of their mean size; the sign is right in 8, 6 and 7 of 10.", "Anatase's soft mode under strain, with no measurement on strained rutile, in r²SCAN+rVV10, PBEsol and the LDA: 3 changes are off by 113%, 121% and 62% of their mean size (mark 50%); the sign is right in 3, 3 and 3 of 3 (mark 100%). That misses.", "The permittivity in a field has no check against measurements for such oxides.", "Undoped oxides' soft modes at room temperature, in r²SCAN+rVV10, PBEsol and the LDA: 11 values are off by a mean 17%, 27% and 15%, or with signs −14%, −27% and −9% (mark 15%). That misses.", "Lattice constants from rutile to RuO₂, IrO₂ and SnO₂, in r²SCAN+rVV10, PBEsol and the LDA: 6 changes are off by 10%, 17% and 16% of their mean size (mark 20%); the sign is right in 6, 6 and 6 of 6 (mark 100%). That passes.", "Undoped oxides' lattice constants at room temperature, in r²SCAN+rVV10, PBEsol and the LDA: 12 values are off by a mean 0.2%, 0.3% and 1.2%, or with signs −0.2%, −0.3% and −1.2% (mark 0.5%). That passes.", "Undoped oxides' optical permittivity, which for the first method is PBEsol's on its structure, in r²SCAN+rVV10, PBEsol and the LDA: 7 values are off by a mean 15%, 16% and 15%, or with signs 15%, 16% and 15% (mark 10%). That misses.", "Undoped oxides' gaps, mostly optical ones, in HSE06, the dielectric-dependent hybrid, r²SCAN+rVV10, PBEsol and the LDA: 18 values are off by a mean 8%, 6%, 29%, 42% and 40%, or with signs −2.6%, 3.0%, −29%, −42% and −40% (mark 10%); 11 changes are off by 38%, 20%, 38%, 48% and 43% of their mean size (mark 50%); the sign is right in 10, 11, 10, 9 and 10 of 11 (mark 80%). That passes.", "Measured films of about Mg₁₃Be₃O₁₆ have a permittivity of 18 (Lee and others), nearly twice MgO's, which this method misses: r²SCAN+rVV10 gives about 9.6, against MgO's 9.5.", "A finer k-mesh moved a soft mode's force constant by up to 0.1 eV/Å² in rutile, anatase and SrTiO₃, which is about 3% of a permittivity of 100, and 30% of one of 1,000. Equivalent axes can differ by as much. Four cases were repeated whole on finer meshes, which moved their gaps by under 1%.", "In the first 63 repeats in Quantum ESPRESSO, with other potentials, PBEsol's 1/ε differed by a median 3%. Soft crystals differed more: KTaO₃'s permittivity was about 330 here and 2,500 there, and BaO's 109 and 75.", "A doped cell is one arrangement, and not an average over them. So the arrangement, and the cell's shape, can decide the sign of a change, and of a trend with the share.", "The learned potential slightly favours polar forms. Of the first 135 cells that were searched again from another seed, two ended lower, by 1 and 4 meV per formula unit. "], "static_permittivity_normal_to_the_film": {"r²SCAN+rVV10": 9.92, "PBEsol": 10.7, "LDA": 10.4}, "static_permittivity_along_a_b_c": {"r²SCAN+rVV10": [8.89, 9.44, 10.1], "PBEsol": [9.54, 10.3, 10.7], "LDA": [9.45, 10.0, 10.1]}, "mean_static_permittivity": {"r²SCAN+rVV10": 9.46, "PBEsol": 10.2, "LDA": 9.84}, "principal_static_permittivities": {"r²SCAN+rVV10": [8.35, 9.95, 10.1], "PBEsol": [8.9, 10.6, 11.0], "LDA": [8.67, 10.0, 10.8]}, "optical_permittivity_along_a_b_c": {"PBEsol on the r²SCAN+rVV10 structure": [3.16, 3.17, 3.17], "PBEsol": [3.18, 3.19, 3.19], "LDA": [3.13, 3.14, 3.14]}, "normal to the film": {"static_permittivity's_numerical_range": {"r²SCAN+rVV10": [9.84, 10.0], "PBEsol": [10.6, 10.8], "LDA": [10.3, 10.5]}, "permittivity_between_fields_of_±1_MV_per_cm": {"r²SCAN+rVV10": 9.92, "PBEsol": 10.7, "LDA": 10.4}, "polarisation_gained_in_each_field_uC_per_cm2": {"r²SCAN+rVV10": [0.79, 0.79], "PBEsol": [0.86, 0.86], "LDA": [0.83, 0.83]}, "energy_stored_in_each_field_J_per_cm3": {"r²SCAN+rVV10": [0.39, 0.4], "PBEsol": [0.42, 0.43], "LDA": [0.41, 0.42]}}, "soft_mode_along_a_b_c_per_cm": {"r²SCAN+rVV10": [423, 423, 437], "PBEsol": [404, 404, 417], "LDA": [421, 421, 433]}, "its_share_of_the_ions'_permittivity": {"r²SCAN+rVV10": [0.17, 0.06, 0.17], "PBEsol": [0.16, 0.08, 0.13], "LDA": [0.15, 0.08, 0.15]}, "the_cell's_lowest_and_highest_optical_vibration_per_cm": {"PBEsol": [142, 996]}, "gap_eV": {"r²SCAN+rVV10": 5.56, "PBEsol": 4.56, "LDA": 4.94, "HSE06": 6.54, "dielectric-dependent hybrid": 7.97}, "dielectric-dependent_hybrid's_share_of_exact_exchange": 0.316, "space_group": {"r²SCAN+rVV10": "P1, whose arrangement is itself polar", "PBEsol": "P1, whose arrangement is itself polar", "LDA": "P1, whose arrangement is itself polar"}, "a_b_c_A": {"r²SCAN+rVV10": [4.104, 4.082, 4.18], "PBEsol": [4.12, 4.101, 4.199], "LDA": [4.067, 4.055, 4.142]}, "angles_deg": {"r²SCAN+rVV10": [90.0, 89.6, 87.7], "PBEsol": [89.9, 89.6, 87.8], "LDA": [89.9, 89.6, 87.9]}, "volume_per_formula_unit_A3": {"r²SCAN+rVV10": 17.49, "PBEsol": 17.72, "LDA": 17.06}, "mean_polar_shift_of_Mg_along_a_b_c_A": {"r²SCAN+rVV10": [0.041, 0.03, 0.017], "PBEsol": [0.041, 0.03, 0.016], "LDA": [0.038, 0.027, 0.016]}, "polarisation_of_the_ions'_shifts_by_formal_charges_uC_per_cm2": {"r²SCAN+rVV10": 37.3, "PBEsol": 35.9, "LDA": 35.1}, "as_a_film": {"normal_along_a_b_c": [0.58, 0.58, 0.58], "mean_stress_in_the_plane_GPa": {"r²SCAN+rVV10": -5.4, "PBEsol": -5.1, "LDA": -5.6}, "energy_over_the_stress-free_cell_meV_per_formula_unit": {"r²SCAN+rVV10": 14.9, "PBEsol": 13.2, "LDA": 13.2}}, "what_explains_them_in_r²SCAN+rVV10": {"by_element": {"Be": {"mean_bond_A": 1.598, "shortest_bond_A": 1.517, "coordination": 3.0, "largest_shift_A": 0.97, "mean_PBEsol_born_charge_along_a_b_c_e": [1.9, 1.9, 1.83]}, "Mg": {"mean_bond_A": 2.062, "shortest_bond_A": 1.962, "coordination": 5.8, "largest_shift_A": 0.17, "mean_PBEsol_born_charge_along_a_b_c_e": [1.96, 1.96, 1.98]}, "O": {"largest_shift_A": 0.36, "mean_PBEsol_born_charge_along_a_b_c_e": [-1.95, -1.95, -1.94]}}, "framework's_bonds": {"ideal": 96, "lost": 12, "new": 0}, "valence_edge": {"over_the_mean_potential_at_the_oxygen_cores_eV": 121.66, "elements'_shares": {"O": 0.97}}, "conduction_edge": {"over_the_mean_potential_at_the_oxygen_cores_eV": 127.21, "elements'_shares": {"O": 0.5, "Mg": 0.31, "Be": 0.19}}}, "changes": {"from": "rock-salt MgO with 4 Be for Mg in 16 formula units, with its cations in a quasi-random order, as a (111) film at 0% biaxial strain", "1000 over the static permittivity normal to the film": {"r²SCAN+rVV10": -9.6, "PBEsol": -11.0, "LDA": -13.0, "methods_agree_on_the_sign": "yes"}, "1000 over the mean static permittivity": {"r²SCAN+rVV10": 1.6, "PBEsol": 0.4, "LDA": -0.4, "methods_agree_on_the_sign": "too close to tell"}, "the permittivity between fields of ±1 MV/cm normal to the film": {"r²SCAN+rVV10": 0.86, "PBEsol": 1.12, "LDA": 1.26, "methods_agree_on_the_sign": "yes"}, "the gap, in eV": {"r²SCAN+rVV10": 0.05, "PBEsol": 0.06, "LDA": 0.09, "HSE06": 0.05, "dielectric-dependent hybrid": 0.07, "methods_agree_on_the_sign": "yes"}}, "r²SCAN+rVV10_structure": {"cell_A": [[4.18, 4.124, 4.251], [4.203, 4.186, -4.109], [-4.003, 4.038, -4.185]], "fractional_positions": {"Be": "0.3344 0.9818 0.7526; 0.9744 0.1060 0.9911; 0.0111 0.8646 0.7622; 0.8342 0.5243 0.7495", "Mg": "0.9933 0.2392 0.2653; 0.2550 0.2472 0.9958; 0.0042 0.4864 0.5076; 0.5126 0.2459 0.7500; 0.2302 0.5105 0.2287; 0.2449 0.7370 0.5002; 0.5067 0.9869 0.4988; 0.7583 0.9758 0.2666; 0.7331 0.2640 0.4961; 0.4790 0.7436 0.2386; 0.4946 0.4971 0.9885; 0.7601 0.7394 0.0021", "O": "0.9932 0.9908 0.5197; 0.9624 0.2807 0.7627; 0.9853 0.4889 0.9962; 0.4850 0.9885 0.9827; 0.2207 0.0038 0.2267; 0.4769 0.4975 0.4813; 0.9926 0.7302 0.2613; 0.2655 0.4745 0.7520; 0.2543 0.2164 0.5213; 0.4964 0.2373 0.2496; 0.7711 0.9886 0.7523; 0.4827 0.7682 0.7453; 0.2432 0.7429 0.9841; 0.7463 0.4906 0.2505; 0.7641 0.2189 0.0185; 0.7343 0.7323 0.5023"}}, "notes_on_the_results": {"doubts": ["The dopants have one of several orientations to the film, the same at every strain. In the stress-free cell, PBEsol's permittivity is 9.59 normal to this plane, and 9.59 to 11.9 over the planes that are equivalent without dopants or distortions."]}, "run_times": ["a search with the learned potential PET-MAD, 11 runs (32 atoms): 122 to 355 s each on 16 vCPUs (AMD EPYC).", "a search with the learned potential PET-MAD, 9 runs (32 atoms): 151 to 281 s each on 32 vCPUs (AMD EPYC, Intel Xeon).", "PBEsol relaxation in VASP, 15 runs (32 atoms): 66 to 136 s each on 32 vCPUs (AMD EPYC, Intel Xeon).", "PBEsol forces on displaced atoms in VASP, 28 runs (32 atoms): 299 to 779 s each on 32 vCPUs (AMD EPYC, Intel Xeon).", "r²SCAN+rVV10 relaxation in VASP, 2 runs (32 atoms): 547 to 549 s each on 32 vCPUs (AMD EPYC).", "PBEsol permittivity and Born charges by perturbation theory in VASP, 4 runs (32 atoms): 265 to 525 s each on 32 vCPUs (AMD EPYC, Intel Xeon).", "r²SCAN+rVV10 forces on displaced atoms in VASP, 12 runs (32 atoms): 204 to 558 s each on 32 vCPUs (AMD EPYC, Intel Xeon).", "r²SCAN+rVV10 relaxation under constant forces in VASP, 4 runs (32 atoms): 285 to 469 s each on 32 vCPUs (AMD EPYC).", "PBEsol relaxation under constant forces in VASP, 4 runs (32 atoms): 95 to 648 s each on 32 vCPUs (AMD EPYC).", "LDA relaxation in VASP, 2 runs (32 atoms): 110 to 126 s each on 32 vCPUs (AMD EPYC).", "LDA forces on displaced atoms in VASP, 6 runs (32 atoms): 83 to 415 s each on 32 vCPUs (AMD EPYC).", "LDA permittivity and Born charges by perturbation theory in VASP, 2 runs (32 atoms): 241 to 254 s each on 32 vCPUs (AMD EPYC, Intel Xeon).", "LDA relaxation under constant forces in VASP, 4 runs (32 atoms): 44 to 114 s each on 32 vCPUs (AMD EPYC, Intel Xeon).", "r²SCAN+rVV10 levels on a fine mesh in VASP (32 atoms): 111 s on 32 vCPUs (Intel Xeon).", "PBEsol levels on a fine mesh in VASP, 3 runs (32 atoms): 101 to 136 s each on 32 vCPUs (AMD EPYC).", "LDA levels on a fine mesh in VASP (32 atoms): 111 s on 32 vCPUs (AMD EPYC).", "HSE06 single point in VASP, 2 runs (32 atoms): 459 to 606 s each on 32 vCPUs (AMD EPYC).", "dielectric-dependent hybrid single point in VASP (32 atoms): 450 s on 32 vCPUs (AMD EPYC)."]}